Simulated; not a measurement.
{"formula": "Ca2InGaS5", "space_group": "Cmc2_1", "property": "relaxed structure and formation energy", "method": {"name": "r²SCAN", "program": "dft", "known_error": "On compounds other than oxides and halides in our tests, it missed measured formation enthalpies by 0.06 eV per atom and volumes by 1.6% on average. Its competing phases and elements may have used any of our builds. Put on one zero, their energies agreed within 0.13 meV per atom in nine of ten, but about one magnetic run in fifty ended in another state."}, "notes": ["The hull is built from a list of measured and predicted phases of these elements, in the same method. Most of those were relaxed by a learned potential and then loosely by DFT, which in a few left the potential's cell as it was.", "A label such as Ca1 counts that element's sites, in the structure's order.", "Our list of phases has no other structure of this formula, so none was compared.", "The gap in r²SCAN is typically 20 to 30% too narrow, by our tests."], "structure": {"cell": {"a": 3.775, "b": 17.378, "c": 11.868}, "sites": [["Ca", "4a", 0, 0.1084, 0], ["Ca", "4a", 0, 0.1234, 0.3584], ["In", "4a", 0, 0.2175, 0.6403], ["Ga", "4a", 0, 0.4418, 0.2315], ["S", "4a", 0, 0.0451, 0.6221], ["S", "4a", 0, 0.2829, 0.9905], ["S", "4a", 0, 0.3153, 0.2895], ["S", "4a", 0, 0.3603, 0.6723], ["S", "4a", 0, 0.5006, 0.3976]], "relaxed_in": "r²SCAN", "before_relaxation": {"source": "a calculated one from the Alexandria database", "space_group": "Cmc2_1", "cell": {"a": 3.795, "b": 17.656, "c": 11.835}, "sites": [["Ca", "4a", 0, 0.1075, 0], ["Ca", "4a", 0, 0.1203, 0.3603], ["In", "4a", 0, 0.2206, 0.6386], ["Ga", "4a", 0, 0.4406, 0.2261], ["S", "4a", 0, 0.0447, 0.6153], ["S", "4a", 0, 0.2812, 0.9866], ["S", "4a", 0, 0.3155, 0.2866], ["S", "4a", 0, 0.3616, 0.6726], ["S", "4a", 0, 0.4988, 0.3946]]}}, "values": {"formation_energy_eV_per_atom": -1.509, "energy_above_hull_meV_per_atom": 37, "cohesive_energy_eV_per_atom": 4.2, "band_gap_eV": 2.3, "gap_is_direct": false, "least_direct_gap_eV": 2.43, "density_g_per_cm3": 3.63, "volume_Å3_per_atom": 21.63, "magnetic_order": "none", "dimensions_of_bonding": 3, "is_polar": true, "nearest_neighbours_Å": {"Ga–S": 2.22, "In–S": 2.51, "Ca–S": 2.84}, "neighbours": {"Ca1 and Ca2": "8 S (6 at 2.84 to 3.04 and 2 at 3.40 to 3.43 Å) [more S from 4.05 Å]", "In": "6 S (5 at 2.51 to 2.65 and 1 at 3.00 Å)", "Ga": "4 S (1 at 2.22 and 3 at 2.30 Å) [GaS₄ tetrahedron, angles 100 to 117°]", "S1": "2 Ga at 2.30 Å (110° apart), 1 In at 3.00 Å and 2 Ca at 3.04 and 3.41 Å", "S2": "2 In at 2.59 Å (93° apart) and 3 Ca (2 at 2.95 and 1 at 3.03 Å)", "S3": "1 Ga at 2.30 Å, 2 In at 2.65 Å and 3 Ca (2 at 3.40 and 1 at 3.43 Å)", "S4": "1 In at 2.51 Å and 4 Ca (2 at 2.84 and 2 at 2.92 Å)", "S5": "1 Ga at 2.22 Å and 4 Ca (2 at 2.89 and 2 at 2.94 Å)"}, "shortest_distances_of_other_pairs_Å": {"In–Ga": 3.52, "Ca–In": 3.72, "Ca–Ca": 3.78, "In–In": 3.78, "Ga–Ga": 3.78, "Ca–Ga": 3.81}, "lowest_mixture_of_other_formulas": [{"formula": "CaGa2S4", "space_group": "Fddd", "share_of_atoms": 0.389, "formation_energy_eV_per_atom": -1.319, "structure_is_from": "the Materials Project"}, {"formula": "CaS", "space_group": "Fm-3m", "share_of_atoms": 0.333, "formation_energy_eV_per_atom": -2.461, "structure_is_from": "the Materials Project"}, {"formula": "In2S3", "space_group": "I4_1/amd", "share_of_atoms": 0.278, "formation_energy_eV_per_atom": -0.767, "structure_is_from": "the Materials Project"}], "energy_above_that_mixture_meV_per_atom": 37}, "notes_on_the_results": {"notes": ["DFT reaches this structure both by itself and after a learned potential has taken the relaxation's first steps. No distortion of lower symmetry was looked for, except any that an order of spins or orbitals brings, so the crystal may be unstable against one.", "Through its 8 S, Ca1 shares faces with 3 Ca, edges with 3 Ca, 3 In and 2 Ga, and corners with 4 Ca, 3 In and 2 Ga. Through its 8 S, Ca2 shares faces with 3 Ca and 1 In, edges with 3 Ca and 2 In, and corners with 4 Ca, 2 In and 5 Ga. Through its 6 S, In shares a face with 1 Ca, edges with 5 Ca, 2 In and 2 Ga, and corners with 5 Ca. Through its 4 S, Ga shares edges with 2 Ca and 2 In, and corners with 7 Ca and 2 Ga (Ga–S–Ga 110°).", "The formation energy is relative to fcc Ca, tetragonal In, α-Ga and orthorhombic S₈.", "No moments survive from a start with parallel spins.", "The band gap is indirect, from Γ to the zone-boundary point k = (0, 1, 0). The least direct gap lies at the zone-boundary point k = (0, 1, 0). Here k is in the reciprocal axes of the conventional cell."]}, "run_times": {"relaxation_and_ground_state": ["The learned potential PET-MAD, first guess at the structure, which DFT may not use (18 atoms): 12 s on 4 vCPUs (Intel Xeon).", "r²SCAN single point, 3 runs (18 atoms): from 35 s to 38 s (both of those: 24 k-points, spin-polarised) on 4 vCPUs (AMD EPYC), summing to 1.8 min.", "r²SCAN relaxation, 2 runs (18 atoms): 35 s (20 k-points, 6 steps) and 57 s (24 k-points, 9 steps) on 4 vCPUs (AMD EPYC).", "r²SCAN single point with band energies (18 atoms, 24 k-points, bands at 48 k-points): 17 s on 16 vCPUs (AMD EPYC).", "r²SCAN single point with band energies (18 atoms, 24 k-points, bands at 14 k-points): 32 s on 4 vCPUs (AMD EPYC).", "Together these used 21 vCPU-minutes."]}}